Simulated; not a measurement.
{"formula": "Li6VCl8", "space_group": "Fm-3m", "property": "magnetic ground state among collinear orders", "method": {"name": "r²SCAN+U (U = 1 eV on V)", "program": "dft", "known_error": "On oxides and halides with a U in our tests, it told rightly whether a magnet has a net moment or is an antiferromagnet in 158 of 184, missed measured ordered moments by 0.3 μB on average, and gave an order to 10 of 11 that really have none. Its competing phases and elements may have used one too. Put on one zero, their energies agreed within 0.13 meV per atom in nine of ten, but about one magnetic run in fifty ended in another state."}, "notes": ["The moments are spins alone, and a site's is that within a sphere whose radius is about 0.4 of its atom's shortest bond.", "In our tests on five chlorides and bromides, the gap in r²SCAN with a U was up to 1.5 eV too narrow."], "caution": "Some of these results are doubtful; see the notes after them.", "structure": {"cell": {"a": 10.26}, "sites": [["Li", "24d", 0, 0.25, 0.25], ["V", "4a", 0, 0, 0], ["Cl", "8c", 0.25, 0.25, 0.25], ["Cl", "24e", 0.2429, 0, 0]], "relaxed_in": "r²SCAN+U (U = 1 eV on V)", "starting_structure": "a measured one from the Crystallography Open Database"}, "values": {"magnetic_order": "antiferromagnetic", "kind_of_order_is_decided_in_this_method": true, "net_moment_μB_per_formula_unit": 0.0, "site_moments_μB": {"V": [2.49, -2.49]}, "list_of_orders": [{"order": "the ground state's order (spins opposed in 2/3 of the V–V pairs at 7.26 Å)", "energy_meV_per_magnetic_atom": -0.7}, {"order": "spins opposed in half of the V–V pairs at 7.26 Å", "energy_meV_per_magnetic_atom": -0.5}, {"order": "parallel spins", "energy_meV_per_magnetic_atom": 0}, {"order": "no moments", "energy_meV_per_magnetic_atom": 3493}]}, "ground_state": {"method": "r²SCAN+U", "program": "dft", "energy_above_hull_meV_per_atom": 0}, "notes_on_the_results": {"notes": ["By their coarse meshes of k-points, the list's energies can be several meV off.", "Spins are opposed in 2/3 of the V–V pairs at 7.26 Å and in none at 10.26 Å. The spins form alternating (100) layers, 5.1 Å apart. The spins lie 7.3 Å or more apart and hardly couple, so they would be paramagnetic at all but the lowest temperatures.", "This is the lowest state found from four collinear starts. The list's distances and energies, per V, are from rougher runs with fewer k-points, on the structure relaxed from parallel spins. With the full k-points, and relaxed only where that promised a gain, this state lies 0.7 meV per V below parallel spins. Relaxing this order promised next to no gain, so its structure is the one to which the parallel start relaxed. In the list, the state at +3493 is a metal."]}}